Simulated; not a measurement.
{"formula": "K2PuCl6", "space_group": "C2/m", "property": "Bader charges", "method": {"name": "r²SCAN+U (U = 1 eV on Pu), with Bader's analysis of the density", "program": "our DFT code", "known_error": "In our tests on over 100 crystals, our DFT code's and VASP's mean charges of an element differed by 0.01 e in the median, and by about 0.3 e at most, in perchlorates, where our DFT code's match a calculation with all the electrons."}, "notes": ["A Bader charge is not an oxidation state: in a salt it's usually smaller, and in an alloy it also counts how the atoms share the space.", "Our own script averages the atoms' charges, and gives any maximum of the density on a bond between two like atoms of a non-metal or metalloid to those atoms.", "The values leave out spin–orbit coupling.", "The remaining notes are on the crystal's structure and ground state.", "A real form can lie above another if it is made at high pressure or temperature. DFT can also misrank two forms, as r²SCAN puts rutile above anatase, and hcp Co above bcc.", "With spin–orbit coupling a gap in r²SCAN+U is usually too narrow, so it needn't be nearer the real one than the gap without.", "r²SCAN+U can choose the wrong magnetic order, or give one to a crystal that really has none."], "caution": "The crystal's structure or ground state is in some doubt; see the notes after the results.", "structure": {"cell": {"a": 12.845, "b": 7.346, "c": 7.396, "beta": 126.44}, "sites": [["K", "4i", 0.2506, 0, 0.7362], ["Pu", "2a", 0, 0, 0], ["Cl", "4i", 0.2423, 0, 0.1515], ["Cl", "8j", 0.0504, 0.2519, 0.2886]], "relaxed_in": "r²SCAN+U (U = 1 eV on Pu)", "starting_structure": "a measured one from the Crystallography Open Database"}, "values": {"mean_charges_e": {"K": 0.89, "Pu": 2.27, "Cl": -0.68}, "mean_basin_volumes_Å3": {"K": 23.5, "Pu": 17.7, "Cl": 35.6}}, "ground_state": {"method": "r²SCAN+U", "program": "our DFT code", "energy_above_hull_meV_per_atom": 17, "magnetic_order": "ferromagnetic", "kind_of_order_is_decided_in_this_method": false}, "notes_on_the_results": {"notes": ["The remaining notes are on the crystal's structure and ground state.", "The crystal's relaxation moved far from the starting structure.", "Started from a learned potential's guess instead, DFT relaxes the crystal into another form, with space group C2/m and 31.05 Å³ per atom, which is 6 meV per atom lower.", "The crystal lies 17 meV per atom above another structure of this formula, one from Alexandria in space group P2_1/c.", "The ground state's moments on plutonium are the spins alone, without the orbital moments that spin–orbit coupling brings. The real moments on plutonium, and their order, may be quite different, or they may vanish.", "The magnetic order is undecided, since the lowest states are too close to rank with confidence. The spins lie 7.3 Å or more apart and hardly couple, so they would be paramagnetic at all but the lowest temperatures."]}, "run_times": {"this_property": ["Our DFT code, r²SCAN+U single point with Bader charges (9 atoms, 144 k-points, spin-polarised): 22 s on 16 vCPUs (AMD EPYC)."]}}